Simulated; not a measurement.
{"formula": "Ti4InBiN2", "space_group": "P-6m2", "property": "electric field gradients and quadrupole couplings", "method": {"name": "r²SCAN", "program": "dft", "known_error": "In our tests on 74 crystals, 83 quadrupole couplings of various elements lay typically 10% from the measured ones, and within 25% four times in five, though small ones can be far off."}, "notes": ["The gradients are for atoms at rest. Vzz is the tensor's principal value of largest size. A coupling is the size of eQVzz/h, for the isotope's tabulated quadrupole moment Q (Stone, IAEA, INDC(NDS)-0833, 2021, and for Bi arXiv:2503.19488). A site's number counts its element's sites in the structure's order. The gradients are calculated with harder PAW data than usual, which can change the gradients at elements other than Bi by about a tenth.", "Spin–orbit coupling is left out, which can move the gradients at and beside In and Bi. In our tests it moved some heavy elements' by next to nothing, and Bi's in Bi₂Se₃ by over half."], "caution": "Some of these results are doubtful; see the notes after them.", "values": {"sites": {"Ti1": {"Vzz_1e21_V_per_m2": 2.47, "asymmetry": 0.0, "isotope": "49Ti", "quadrupole_coupling_size_MHz": 14.8, "highest_NQR_line_MHz": 3.16}, "Ti2": {"Vzz_1e21_V_per_m2": 2.06, "asymmetry": 0.0, "isotope": "49Ti", "quadrupole_coupling_size_MHz": 12.3, "highest_NQR_line_MHz": 2.63}, "In": {"Vzz_1e21_V_per_m2": -27.2, "asymmetry": 0.0, "isotope": "115In", "quadrupole_coupling_size_MHz": 509, "highest_NQR_line_MHz": 84.8}, "Bi": {"Vzz_1e21_V_per_m2": -52.4, "asymmetry": 0.0, "Vzz_axis": "along c", "isotope": "209Bi", "quadrupole_coupling_size_MHz": 535, "highest_NQR_line_MHz": 89.1}, "N": {"Vzz_1e21_V_per_m2": -0.41, "asymmetry": 0.0, "isotope": "14N", "quadrupole_coupling_size_MHz": 0.201, "highest_NQR_line_MHz": 0.151}}}, "structure": {"cell": {"a": 3.212, "c": 13.424}, "sites": [["Ti", "2g", 0, 0, 0.3275], ["Ti", "2h", "1/3", "2/3", 0.1776], ["In", "1a", 0, 0, 0], ["Bi", "1d", "1/3", "2/3", 0.5], ["N", "2i", "2/3", "1/3", 0.2525]], "relaxed_in": "r²SCAN", "starting_structure": "a calculated one from the Open Quantum Materials Database"}, "ground_state": {"method": "r²SCAN", "program": "dft", "energy_above_hull_meV_per_atom": 110, "magnetic_order": "none"}, "notes_on_the_results": {"notes": ["By Löwdin's projections, Bi's p orbital along the axis of Vzz holds 1.39 electrons, and the two across it 1.09 each on average. These counts move charge from anions to cations, so they compare only between sites with like neighbours, and to about 0.03 electron. In our tests such counts followed large changes of a gradient, but not always those of about 10%.", "At Ti1, Ti2, In and N, a coarser mesh of k-points may change the gradient by up to a quarter, or by 0.04 × 10²¹ V/m² where it is small."]}, "run_times": {"this_property": ["r²SCAN single point with electric field gradients (8 atoms, 3,750 k-points, 800 eV cutoff): 39 s on 16 vCPUs (AMD EPYC).", "r²SCAN single point with electric field gradients (8 atoms, 2,000 k-points, 800 eV cutoff): 55 s on 4 vCPUs (AMD EPYC).", "r²SCAN single point (8 atoms, 900 k-points): 27 s on 4 vCPUs (AMD EPYC).", "Together these used 16 vCPU-minutes."]}}